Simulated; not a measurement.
{"formula": "BaNb2O6", "space_group": "Pbam", "property": "point defect", "of": {"defect": "Nb vacancy"}, "method": {"name": "r²SCAN supercell at one k-point, searched from several starting structures in PBEsol, relaxed in VASP, given its energies by single points in our DFT code, corrected for its size, and set against HSE06's band edges", "program": "VASP 6.6.1 for the supercells' structures, with our DFT code for their energies, our DFT code for the band edges and the permittivity, and pydefect 0.10.1 for the correction", "known_error": "This sort of defect wasn't checked systematically, but donors' levels deeper than 0.1 eV were 0.4 eV from measured ones on average, and anion vacancies' 0.6 eV; formation energies were 0.5 eV off for Schottky and Frenkel pairs, nearly all in halides, and a like calculation of neutral oxygen vacancies was 0.8 eV off. All those tests but the oxygen vacancies' had VASP's energies for the supercells, and not our DFT code's. The cells weren't relaxed again in our DFT code, which would usually change the energies only slightly. A capture's relaxation and emission peak are more sensitive to that."}, "notes": ["Charges from +3 to −5 were calculated, in a supercell of 72 atoms whose images lie 9.9 Å apart. There, at one mean-value k-point, away from Γ, VASP relaxed 92 defect structures with PBEsol, and then, with r²SCAN, the best at each charge that the defect held. A relaxation stops, often at its first step in the second functional, once it is predicted to gain under 4 meV more in the first or 8 meV in the second, and that gain is counted. One that runs out of steps may have up to 50 meV left. The size correction (after Kumagai and Oba) uses a static permittivity of 17 to over 200 by axis.", "The remaining notes are on the crystal's structure and ground state.", "A measured crystal that otherwise matches it is reported with a distortion to a lower symmetry, which the calculated one lacks.", "In a wide-gap oxide of Ti, V, Nb, Ta, Mo or W, the gap in r²SCAN is typically 0 to 15% below the measured edge of absorption, by our tests."], "caution": "Some of these results are doubtful; see the notes after them.", "values": {"host_band_gap_eV": 4.08, "stable_charges": null, "transition_levels": [{"charges": "+3/+2", "above_valence_band_eV": 0.7, "below_conduction_band_eV": 3.38}, {"charges": "+2/+1", "above_valence_band_eV": null, "below_conduction_band_eV": null}, {"charges": "+1/0", "above_valence_band_eV": null, "below_conduction_band_eV": null}, {"charges": "0/-1", "above_valence_band_eV": 1.86, "below_conduction_band_eV": 2.22}, {"charges": "-1/-5", "above_valence_band_eV": 1.9, "below_conduction_band_eV": 2.18}], "formation_energy_with_fermi_level_at_valence_band_top_eV": {"+3": 3.01, "+2": 3.71, "+1": null, "0": 5.88, "-1": 7.74, "-2": 9.77, "-3": 11.7, "-4": 13.9, "-5": 15.35}, "formation_energy_with_fermi_level_in_mid_gap_eV": 5.15, "growth_for_these_energies": {"favours_the_defect": "most", "chemical_potentials_from_elements_at_0_K_eV": {"Nb": -7.82}, "in_equilibrium_with": ["O₂ gas at 1000 K and 1 bar", "solid Ba₅Nb₄O₁₅ from the Materials Project"]}, "opposite_growth": {"chemical_potentials_from_elements_at_0_K_eV": {"Nb": -0.77}, "in_equilibrium_with": ["solid BaNb₈O₁₄ from the Materials Project", "solid Ba₉Nb₁₀O₃₀ from the Materials Project"], "adds_to_formation_energy_eV": 7.05}, "unpaired_electrons": {"+3": 2, "+2": 1, "+1": 0, "0": 1, "-1": 2, "-5": 0}, "capture_of_a_carrier": {"charge_before": -1, "captures": "electron", "zero_phonon_line_eV": 2.05, "relaxation_energy_eV": null, "mean_phonon_energy_meV": null, "huang_rhys_factor": null, "classical_barrier_to_nonradiative_capture_eV": null, "emission_peak_if_radiative_eV": null, "emission_width_at_300_K_eV": null}}, "structure": {"cell": {"a": 6.13, "b": 10.47, "c": 3.897}, "sites": [["Ba", "2a", 0, 0, 0], ["Nb", "4h", 0.0447, 0.3483, 0.5], ["O", "4g", 0.0925, 0.3483, 0], ["O", "4h", 0.1136, 0.8048, 0.5], ["O", "4h", 0.1955, 0.5397, 0.5]], "relaxed_in": "r²SCAN", "starting_structure": "a measured one from the Crystallography Open Database"}, "ground_state": {"method": "r²SCAN", "program": "our DFT code", "energy_above_hull_meV_per_atom": 0, "magnetic_order": "none"}, "notes_on_the_results": {"notes": ["Aligned by the mean electrostatic potential, HSE06's valence-band top lies 0.71 eV below r²SCAN's, and its conduction-band bottom 0.34 eV above r²SCAN's, whose gap is 3.04 eV with the supercell's settings. Unless it is said below, a deep level stays put while those edges move, so its depth changes by that edge's shift.", "The formation energies and levels are from single points in our DFT code with r²SCAN, at the same k-point, on the structures that VASP relaxed: the perfect cell's and the defect's at charges of +3, +2, +1, 0, −1, −2, −3, −4 and −5. The elements' energies are our DFT code's too, as the chemical potentials are. The structures, the spins, the orbitals that decide which states count and the relaxation that follows a capture are VASP's. So are r²SCAN's own gap and band edges above, and the energy by which the perfect crystal traps a carrier, which therefore compares only roughly with the energies here.", "The level (−1/−5) takes more than one electron at once (negative U), and there the charge −2 lies 0.12 eV higher, −3 lies 0.16 eV higher and −4 lies 0.45 eV higher.", "At a charge of −5, its 6 nearest O (at first 1.87 to 2.21 Å away) move by 0.2 to 0.4 Å outwards. At a charge of −1, with two unpaired electrons and 87% of the atoms' spin on two O, one O atom nearby moves 1.3 Å, and then has 1 O at 1.24 Å. At a charge of 0, with one unpaired electron and 93% of the atoms' spin on three O, one O atom nearby moves 1.7 Å, into the empty site, and then has 2 O at 1.34 to 1.38 Å. At a charge of +2, with one unpaired electron and 91% of the atoms' spin on four O, one O atom nearby moves 1.9 Å, into the empty site, and then has 2 O at 1.30 to 1.58 Å, while one other O atom moves 1.8 Å, and 4 atoms have between them formed 3 O–O bonds of 1.30 to 1.58 Å. At a charge of +3, with two unpaired electrons and 75% of the atoms' spin on two O, one O atom nearby moves 1.6 Å, and then has 1 O at 1.28 Å, while 3 other O atoms move 0.9 to 1.1 Å, and 6 atoms have between them formed 3 O–O bonds of 1.28 to 1.49 Å.", "At a charge of −3 it or the atoms near it can rearrange, but the best such structure that was found misses being stable by 0.16 eV where it comes nearest: one O atom nearby moves 1.5 Å, and then has 1 O at 1.47 Å.", "At a charge of −1 the defect can capture an electron from the conduction-band bottom, which frees 2.05 eV. The energy that the atoms then give to phonons is uncertain, since before they move the captured carrier may lie partly in a band, so it isn't given, and nor is what follows from it. Any error in HSE06's gap passes into these energies. This capture is at the level (−1/−2), 2.03 eV above the valence-band top and 2.05 eV below the conduction-band bottom. That isn't among the levels above, since the state at a charge of −2 misses being stable by 0.12 eV where it comes nearest. In that state, with one unpaired electron and 91% of the atoms' spin on two O, one O atom nearby moves 1.2 Å, and then has 1 O at 1.34 Å. The electron is taken from its band's edge, though by this method it first traps itself in this crystal, by perhaps 0.20 eV, which would lower the zero-phonon line by as much.", "At a charge of −3 or above, the vacancy's holes can bond the anions around it in many ways. So further starting structures brought those anions together, or moved one towards the empty site. The most promising new structures, if any, were also relaxed in r²SCAN, and count where it finds them clearly lower. A still lower one isn't ruled out. At a charge of −5 the correction for the cell's size is 1.6 eV. It takes the charge as a point, and hasn't been tested here at so high a charge, so what rests on that state is less sure than usual.", "The closed shell at a charge of +1 came out unstable beside a stable open one, from whose structure it wasn't started. So a lower form or spin of it may have been missed, and its energy and levels aren't settled.", "These numbers aren't settled, and are only for information. The charges that came out stable are +3, +2, 0, −1 and −5. With the Fermi level at the valence-band top, the formation energy came out at 5.26 eV at a charge of +1. Counted from the valence-band top, the runs put the level (+2/0) at 1.09 eV.", "O₂ is taken as no richer than at 1000 K and 1 bar, and all else is at 0 K. With the Fermi level less than 1.01 eV below the conduction-band bottom its energy is below zero, so it would form until it had pushed the Fermi level back.", "The size correction reaches 1.6 eV, so the energy at a charge of −5 is less sure. The level (+3/+2) lies inside r²SCAN's own valence band, and would leave the gap if it moved with that edge to HSE06's. Its structure at a charge of +1 isn't described here, and may differ by bonds that are broken or made. Each charge's spin was chosen at a k-point that splits degenerate levels, and in PBEsol unless another came close there, so a higher one may be the true one. Only the nearest neighbours are listed, so longer bonds may be left out. In such a compound of Nb, HSE06's gap may be too wide as well as too narrow, and the levels' depths err with it. The edges' error also passes into the formation energies of charged states, and of those with a shallow or localised carrier.", "The remaining notes are on the crystal's structure and ground state.", "The crystal's relaxation began in space group P2_1/c with 18 atoms in the primitive cell, and ended within 0.03 Å of the higher symmetry of space group Pbam."]}, "run_times": {"this_property": ["Our DFT code, r²SCAN single point, 11 runs: from 12 s (18 atoms, 36 k-points) to 84 s (71 atoms, 1 k-point, charged cell) on 4 vCPUs, summing to 8.7 min.", "Our DFT code, r²SCAN single point (18 atoms, 150 k-points): 9 s on 16 vCPUs (AMD EPYC).", "Our DFT code, HSE06 single point with band energies (18 atoms, 30 k-points, bands at 3 k-points): 81 s on 16 vCPUs (Intel Xeon).", "Our DFT code, r²SCAN single point with band energies (18 atoms, 84 k-points, bands at 4 k-points): 15 s on 4 vCPUs (AMD EPYC).", "Our DFT code, r²SCAN DFPT Γ-point phonons, permittivity and Born charges with their ground state (18 atoms, 36 k-points, further k-points of its own for the field's response): 37 s on 16 vCPUs (AMD EPYC).", "Our DFT code, r²SCAN DFPT Γ-point phonons with their ground state (18 atoms, 150 k-points): 2.1 min on 16 vCPUs (Intel Xeon).", "pydefect, finite-size charge corrections, 104 runs: 2 to 5 s each on 4 vCPUs, summing to 5.0 min.", "Its runs, timed or not, include those on the perfect crystal, and any on an element, but not those behind its hull of competing phases."]}}